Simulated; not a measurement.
{"formula": "Gd2MgIrO6", "space_group": "P2_1/c", "property": "Bader charges", "method": {"name": "r²SCAN, with Bader's analysis of the density", "program": "our DFT code", "known_error": "In our tests on over 100 crystals, our DFT code's and VASP's mean charges of an element differed by 0.01 e in the median, and by about 0.3 e at most, in perchlorates, where our DFT code's match a calculation with all the electrons."}, "notes": ["A Bader charge is not an oxidation state: in a salt it's usually smaller, and in an alloy it also counts how the atoms share the space.", "Our own script averages the atoms' charges, and gives any maximum of the density on a bond between two like atoms of a non-metal or metalloid to those atoms.", "The values leave out spin–orbit coupling.", "The remaining notes are on the crystal's structure and ground state.", "The ground state's two gaps alone don't show whether spin–orbit coupling has inverted the bands.", "The magnetic orders were compared without spin–orbit coupling, which is strong on Ir, and can change which is lowest.", "r²SCAN can choose the wrong magnetic order, or give one to a crystal that really has none."], "caution": "The crystal's structure or ground state is in some doubt; see the notes after the results.", "values": {"mean_charges_e": {"Gd": 2.16, "Mg": 1.75, "Ir": 1.69, "O": -1.29}, "mean_basin_volumes_Å3": {"Gd": 13.9, "Mg": 4.4, "Ir": 11.9, "O": 12.1}}, "structure": {"cell": {"a": 5.354, "b": 5.706, "c": 9.354, "beta": 125.04}, "sites": [["Gd", "4e", 0.2704, 0.0707, 0.7475], ["Mg", "2a", 0, 0, 0], ["Ir", "2d", 0.5, 0, 0.5], ["O", "4e", 0.1426, 0.0354, 0.2529], ["O", "4e", 0.2466, 0.6988, 0.0569], ["O", "4e", 0.3719, 0.2024, 0.0562]], "relaxed_in": "r²SCAN", "starting_structure": "a calculated one from the Materials Project"}, "ground_state": {"method": "r²SCAN", "program": "our DFT code", "energy_above_hull_meV_per_atom": 13, "magnetic_order": "ferrimagnetic", "kind_of_order_is_decided_in_this_method": false}, "notes_on_the_results": {"notes": ["The remaining notes are on the crystal's structure and ground state.", "The magnetic order is undecided, since the lowest states are too close to rank with confidence.", "The gap depends on the order: in r²SCAN and on the same k-points, another state, with opposed spins and no net moment, has a gap that is 0.19 eV wider.", "Without a U, the gap in r²SCAN of a compound with moments on an open d shell can be several times too narrow."]}, "run_times": {"this_property": ["Our DFT code, r²SCAN single point with Bader charges (20 atoms, 192 k-points, spin-polarised): 66 s on 16 vCPUs (AMD EPYC)."]}}